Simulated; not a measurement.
{"formula": "Mg3VI8", "space_group": "R-3m", "property": "magnetic ordering temperature, exchange couplings and magnons", "method": {"name": "r²SCAN+U+rVV10 (U = 1 eV on V) fit to collinear orders' energies, with a classical Monte Carlo", "program": "The DFT code and UppASD 6.0.2", "known_error": "On oxides and fluorides with a U it was mostly too low, and came within a quarter of the measured ordering temperature for 7 of 9 in our first test but only 1 of 11 in a second, where it gave 0.1 to 2 times the measured one, and it was far too high for a ferromagnetic iodide."}, "notes": ["These values belong to the calculated collinear order, which may well not be the real one, and another order would have others.", "The couplings are from the energies of collinear orders, with the relaxed crystal held. 6 runs were made, in cells of up to 24 atoms. The k-meshes have 12 to 15 points.", "The model leaves out anisotropy, which can hold a collinear order against a small gain.", "The Curie–Weiss temperature is much rougher than an ordering temperature, and can have the wrong sign where couplings compete.", "A coupling's neighbours are the number of such pairs that an atom of its first site has, on average.", "With the same couplings, quantum spins S would have mean-field and Curie–Weiss temperatures (S + 1)/S times as large as these classical ones.", "With a U the couplings and magnons may still be too strong. Classical spins order too low, which can hide that in the temperature.", "The values leave out spin–orbit coupling.", "The remaining notes are on the crystal's structure and ground state.", "In our tests on five chlorides and bromides, the gap in r²SCAN with a U was up to 1.5 eV too narrow.", "r²SCAN+U+rVV10 can choose the wrong magnetic order, or give one to a crystal that really has none."], "caution": "Some of these results are doubtful; see the notes after them.", "structure": {"cell": {"a": 8.272, "c": 20.619}, "sites": [["Mg", "9d", 0.5, 0, 0.5], ["V", "3b", 0, 0, 0.5], ["I", "6c", 0, 0, 0.2478], ["I", "18h", 0.1645, 0.8355, 0.58]], "relaxed_in": "r²SCAN+U+rVV10 (U = 1 eV on V)", "starting_structure": "a calculated one from the Alexandria database"}, "values": {"neel_temperature_K": null, "mean_field_temperature_K": null, "curie_weiss_temperature_K": -8.7, "model_keeps_the_order": false, "magnon_bandwidth_meV": null, "mean_spins_with_what_they_induce_μB": {"V": 3.0}, "chief_couplings": [{"pair": "V–V", "distance_Å": 8.27, "neighbours": 6, "spins": "67% opposed", "J_meV": -0.31}, {"pair": "V–V", "distance_Å": 8.37, "neighbours": 6, "spins": "67% opposed", "J_meV": -0.06}]}, "ground_state": {"method": "r²SCAN+U+rVV10", "program": "dft", "energy_above_hull_meV_per_atom": 1, "magnetic_order": "antiferromagnetic"}, "notes_on_the_results": {"notes": ["They are fitted to E = −Σ J e·e over pairs of unit vectors, so a positive J favours parallel spins. There are 2 couplings, out to 8.4 Å, which take in those of longer bonds. The fit misses the energies by 0.00 meV per spin, where those energies span 1.5 meV per spin.", "All of one atom's couplings add up to: V +0.75 meV. In such a sum each counts as positive where it favours this order. In the model, parallel spins lie 1.5 meV per spin above this order, with the structure held.", "Cooled in UppASD, the model ends in a spiral or canted state, 0.10 meV per spin below this order. That gain is 21.8% of the cooled state's energy. In that state the V–V pairs at 8.27 Å that are parallel in this order have a mean cosine of −0.50, and the V–V pairs at 8.27 Å that are opposed in this order have a mean cosine of −0.50.", "In a classical Monte Carlo (UppASD) the cooled state orders at 1.4 K, against 3.7 K in mean field. Since that state isn't the collinear order that was calculated, neither of its temperatures is given as a value. Many other orders have almost the same energy, and the order in which the simulated sample began may only be frozen in, so the Monte Carlo's figure is an upper bound.", "The remaining notes are on the crystal's structure and ground state.", "The crystal's relaxation began in space group C2/m with 12 atoms in the primitive cell, and ended within 0.03 Å of the higher symmetry of space group R-3m.", "The spins lie 8.3 Å or more apart and hardly couple, so they would be paramagnetic at all but the lowest temperatures."]}, "run_times": {"this_property": ["r²SCAN+U+rVV10 single point, 6 runs (24 atoms, spin-polarised): from 14 s to 25 s (both of those: 15 k-points) on 16 vCPUs (Intel Xeon), summing to 1.9 min.", "UppASD, classical Heisenberg Monte Carlo temperature scan with the model's ground state (2 spins and 12 couplings per cell, supercells of some thousands of spins): 22 s on 16 vCPUs (Intel Xeon).", "Together these used 36 vCPU-minutes."]}}